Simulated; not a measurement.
{"formula": "H2SO4", "space_group": "C2/c", "property": "effective masses", "method": {"name": "r²SCAN+rVV10 without spin–orbit coupling or phonons, as the bare bands' conductivity masses, averaged over each edge's carriers at 300 K", "program": "The DFT code and BoltzTraP2 26.3.1"}, "notes": ["A carrier's mass is the harmonic mean over directions.", "The distance to the next band is the least at one k-point, among the states within 0.1 eV of the edge.", "Coordinates of k are in the reciprocal axes of the conventional cell.", "The remaining notes are on the crystal's structure and ground state.", "In a crystal of molecules, the gap in r²SCAN+rVV10 was typically 35 to 45% narrower than by G₀W₀ in our tests."], "caution": "Some of these results are doubtful; see the notes after them.", "values": {"electron_mass_mₑ": 0.55, "electron_masses_by_direction_mₑ": {"at 7° from a": 0.49, "at 7° from the normal to the ab plane": 0.58, "along b": 0.59}, "electron_density_of_states_mass_mₑ": 0.54, "effective_density_of_conduction_states_at_300_K_per_cm3": 1e+19, "conduction_bottom_at": "Γ", "distance_to_the_next_conduction_band_eV": 1.79, "hole_mass_mₑ": 4.6, "hole_masses_by_direction_mₑ": {"at 6° from the normal to the bc plane": 2.2, "along b": 7.2, "at 6° from c": 16}, "hole_density_of_states_mass_mₑ": 6.9, "effective_density_of_valence_states_at_300_K_per_cm3": 4.6e+20, "valence_top_at": "zone-boundary point k = (1, 0, 0)", "distance_to_the_next_valence_band_eV": 0.0}, "structure": {"cell": {"a": 8.152, "b": 4.539, "c": 8.455, "beta": 111.9}, "sites": [["H", "8f", 0.1262, 0.1499, 0.132], ["S", "4e", 0, 0.4355, 0.25], ["O", "8f", 0.0049, 0.2284, 0.1066], ["O", "8f", 0.1611, 0.4011, 0.8209]], "relaxed_in": "r²SCAN+rVV10", "starting_structure": "a calculated one from the Materials Project"}, "ground_state": {"method": "r²SCAN+rVV10", "program": "dft", "energy_above_hull_meV_per_atom": 0, "magnetic_order": "none"}, "notes_on_the_results": {"on_the_method": {"known_error": "We have no test on crystals of molecules or on bands as narrow as its holes', whose masses depend strongly on the functional, and whose real carriers often hop as small polarons."}}, "run_times": {"this_property": ["r²SCAN+rVV10 single point with band energies, 5 runs (14 atoms, 64 k-points): from 4 s (bands at 115 k-points) to 11 s (bands at 298 k-points) on 16 vCPUs (AMD EPYC), summing to 37 s.", "BoltzTraP2, band interpolation and Boltzmann transport (14 atoms, 5 bands, 636 irreducible k-points): 10 s on 4 vCPUs (Intel Xeon).", "Together these used 11 vCPU-minutes."]}}